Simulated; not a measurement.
{"formula": "Ge7Si9", "space_group": "Pm", "property": "band gap", "method": {"name": "HSE06, without phonons or spin–orbit coupling, but for the values that name the coupling", "program": "dft"}, "notes": ["HSE06's band edges were sought on its k-mesh, at points where the ground state's bands lie at or near their edges, and where its own levels pointed to a narrower gap. So a place that symmetry doesn't fix is usually taken from those bands, and is only rough.", "Coordinates of k are in the reciprocal axes of the conventional cell."], "values": {"band_gap_eV": 0.99, "gap_type": "indirect", "valence_top_at": "Γ", "conduction_bottom_at": "near k = (0, 0.4, 0.5)", "least_direct_gap_eV": 1.15, "least_direct_gap_at": "near k = (0.08, 0, 0)", "band_gap_with_spin_orbit_eV": 0.95}, "structure": {"cell": {"a": 11.069, "b": 3.915, "c": 15.656, "beta": 90}, "sites": [["Ge", "1a", 0, 0, 0], ["Ge", "1a", 0.0033, 0, 0.4967], ["Ge", "1a", 0.0076, 0, 0.2487], ["Ge", "1a", 0.1261, 0, 0.6267], ["Ge", "1a", 0.1308, 0, 0.8733], ["Ge", "1a", 0.4998, 0, 0.4986], ["Ge", "1a", 0.6266, 0, 0.6267], ["Ge", "1a", 0.6306, 0, 0.3724], ["Ge", "1b", 0.253, 0.5, 0.1226], ["Ge", "1b", 0.2568, 0.5, 0.6262], ["Ge", "1b", 0.3813, 0.5, 0.2502], ["Ge", "1b", 0.3837, 0.5, 0.9964], ["Ge", "1b", 0.7574, 0.5, 0.625], ["Ge", "1b", 0.8768, 0.5, 0.2483], ["Si", "1a", 0.1286, 0, 0.1228], ["Si", "1a", 0.1329, 0, 0.3737], ["Si", "1a", 0.5038, 0, 0.7532], ["Si", "1a", 0.5066, 0, 0.2467], ["Si", "1a", 0.5094, 0, 0.9981], ["Si", "1a", 0.6292, 0, 0.123], ["Si", "1a", 0.6314, 0, 0.8745], ["Si", "1a", 1.0005, 0, 0.7511], ["Si", "1b", 0.2536, 0.5, 0.3751], ["Si", "1b", 0.2565, 0.5, 0.8725], ["Si", "1b", 0.3753, 0.5, 0.4983], ["Si", "1b", 0.3824, 0.5, 0.7516], ["Si", "1b", 0.751, 0.5, 0.1225], ["Si", "1b", 0.7534, 0.5, 0.874], ["Si", "1b", 0.7551, 0.5, 0.3749], ["Si", "1b", 0.8739, 0.5, 0.9989], ["Si", "1b", 0.8781, 0.5, 0.4972], ["Si", "1b", 0.8799, 0.5, 0.7521]], "relaxed_in": "r²SCAN", "starting_structure": "a calculated one from the Open Quantum Materials Database"}, "ground_state": {"method": "r²SCAN", "program": "dft", "energy_above_hull_meV_per_atom": 9, "band_gap_eV": 0.66, "magnetic_order": "none"}, "notes_on_the_results": {"notes": ["The gap with spin–orbit coupling is HSE06's, less the 0.04 eV that the coupling takes from the gap in r²SCAN on this structure."], "on_the_method": {"known_error": "In our tests on 27 semiconductors to which it gave under 1 eV, HSE06 missed the measured gap by 0.2 eV on average."}}, "run_times": {"this_property": ["HSE06 single point with band energies (32 atoms, 18 k-points, bands at 5 k-points): 66 s on 32 vCPUs (AMD EPYC).", "r²SCAN+SOC single point with band energies (32 atoms, 24 k-points, with a search for the band edges over many further k-points): 4.2 min on 16 vCPUs (AMD EPYC).", "Together these used 1.7 vCPU-hours.", "Of these, the runs added for a study of the band edges with spin–orbit coupling (methods run: r²SCAN+SOC) used 68 vCPU-minutes.", "A calculation may also rest on runs that weren't added for it."]}}